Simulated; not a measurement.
{"formula": "C8H6N6NiZn", "space_group": "C2/c", "property": "band gap", "method": {"name": "HSE06, without phonons or spin–orbit coupling, but for the values that name the coupling", "program": "dft", "known_error": "In our tests on eight compounds of Cr, Fe, Co or Ni without moments, HSE06's gap was always wider than the measured one, by 0.5 to 2.3 eV, about as much as it lay above plain r²SCAN's."}, "notes": ["HSE06's band edges were sought on its k-mesh, at points where the ground state's bands lie at or near their edges, and where its own levels pointed to a narrower gap. So a place that symmetry doesn't fix is usually taken from those bands, and is only rough.", "Coordinates of k are in the reciprocal axes of the conventional cell."], "caution": "The crystal's structure or ground state is in some doubt; see the notes after the results.", "values": {"band_gap_eV": 5.2, "gap_type": "indirect", "valence_top_at": "zone-boundary point k = (1, 0, 0)", "conduction_bottom_at": "near k = (0.22, 0, 0.41)", "least_direct_gap_eV": 5.23, "least_direct_gap_at": "near k = (0.22, 0, 0.41)", "band_gap_with_spin_orbit_eV": 5.19}, "structure": {"cell": {"a": 12.521, "b": 7.524, "c": 12.266, "beta": 100.28}, "sites": [["Zn", "4e", 0, 0.143, 0.25], ["Ni", "4c", 0.25, 0.25, 0], ["C", "8f", 0.1248, 0.2916, 0.6108], ["C", "8f", 0.1319, 0.3609, 0.5026], ["C", "8f", 0.1544, 0.111, 0.9078], ["C", "8f", 0.159, 0.2453, 0.1006], ["N", "8f", 0.0946, 0.019, 0.8508], ["N", "8f", 0.0992, 0.2417, 0.1626], ["N", "8f", 0.138, 0.419, 0.4166], ["H", "8f", 0.0533, 0.3463, 0.6384], ["H", "8f", 0.1975, 0.3284, 0.6696], ["H", "8f", 0.1191, 0.147, 0.6073]], "relaxed_in": "r²SCAN+rVV10", "starting_structure": "a measured one from the Crystallography Open Database"}, "ground_state": {"method": "r²SCAN+rVV10", "program": "dft", "energy_above_hull_meV_per_atom": 272, "band_gap_eV": 3.36, "magnetic_order": "none"}, "notes_on_the_results": {"notes": ["The gap with spin–orbit coupling is HSE06's, less the 0.01 eV that the coupling takes from the gap in r²SCAN on this structure.", "The remaining notes are on the crystal's structure and ground state.", "Its volume ends 7% smaller than in the measured structure from which it began."]}, "run_times": {"this_property": ["HSE06 single point with band energies (44 atoms, 15 k-points, bands at 6 k-points): 47 s on 16 vCPUs (AMD EPYC).", "r²SCAN single point (44 atoms, 18 k-points): 17 s on 4 vCPUs (AMD EPYC).", "r²SCAN single point (44 atoms, 75 k-points): 15 s on 16 vCPUs (AMD EPYC).", "r²SCAN single point with band energies, 2 runs (44 atoms, 18 k-points): 11 s (bands at 17 k-points) and 18 s (bands at 56 k-points) on 16 vCPUs (AMD EPYC).", "r²SCAN+SOC single point with band energies (44 atoms, 18 k-points, with a search for the band edges over many further k-points): 31 s on 16 vCPUs (AMD EPYC).", "Together these used 34 vCPU-minutes.", "Of these, the runs added for a study of the band edges with spin–orbit coupling (methods run: r²SCAN, r²SCAN+SOC) used 21 vCPU-minutes.", "A calculation may also rest on runs that weren't added for it."]}}